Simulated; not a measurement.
{"pair": "Zr–Rh", "atomic_numbers": [40, 45], "series": ["Short-range repulsion between Zr and another atom", "Short-range repulsion between Rh and another atom"], "about": "The energy of two neutral atoms as they're pushed together, over that of the separate atoms in the same method. It sets how an ion scatters and slows in plasma etching, sputtering and implantation. Each value is that of the lowest electronic state found with the nuclei at rest. A real collision can be too fast to stay in that state, and can eject electrons, and in a solid the neighbours change the last few eV.", "method": "All-electron calculations in PySCF, spin-unrestricted, with scalar relativity (spin-free X2C), Gaussian nuclei, density fitting and no spin–orbit coupling. The basis is Dyall's uncontracted all-electron triple-zeta one, to which we added even-tempered diffuse functions, and d and f functions in its gaps. It has no counterpoise correction. Of the functionals, r²SCAN is the main one, and only ωB97M-V has a term for dispersion.", "search": "At each distance r²SCAN searched the spins and the numbers of filled σ, π, δ and φ orbitals, in the like double-zeta basis, with real orbitals and the symmetry C2v. It moved one electron at a time, tried the neighbouring distances' configurations and orbitals, and tried opposite spins on the two atoms. The other methods ranked up to twelve of its configurations within 2 eV of its lowest, in that basis. Its own lowest few and each of theirs were then run in the triple-zeta basis, where each method gives its lowest. They all start from r²SCAN's orbitals, so they can miss a state that it puts higher or lacks, as where Hartree–Fock would part the two spins further, or slide into another of the same symmetry. No solution's stability was tested, so one may be a saddle point, and too high. For each free atom, up to eight within 2 eV were run in every method. A d-block atom was also run from every high-spin filling of its s and d orbitals, and of their hybrids. Under about 100 eV, Hartree–Fock then made a like search of its own for the pair, and gives the lower of its two results. MP2 and CCSD(T) weren't run on that search's states.", "correlated_methods": "CCSD(T) is unrestricted MP2 in the triple-zeta basis, plus the difference between CCSD(T) and MP2 in the double-zeta one, without its highest empty orbitals. For the pair it's the lowest over the configurations that are lowest in r²SCAN, ωB97M-V or MP2. A run with an amplitude over 0.6 has broken down, and isn't counted, for the pair or for an atom. CCSD(T) also needs the same Hartree–Fock determinant in both bases. So under 100 eV it isn't given where a jump in the difference between their MP2 correlation energies suggests otherwise, as at about 0.2% of points. MP2 and CCSD(T) correlate the outer 29 of the 85 electrons, and are given only at distances where a gap still lies between those and the rest. In MP2 tests of four heavy pairs that freeze shallow shells, that raised the repulsion by up to 4% at 20 to 110 eV, and by up to 16% at a few eV.", "formulas": "ZBL, Kr–C and Molière aren't calculations of this pair. They're the general screened Coulomb formulas that simulators of sputtering and implantation use, with the last two on Firsov's screening length, as in SDTrimSP's manual (Mutzke et al., report IPP 2019-02).", "numerical_checks": "A sample of 89 pairs was searched again, about twice as widely. Atoms with open d shells are the hardest to search, and there is one such atom in 39 of those pairs, and two in 14. Of the sample's 1845 distances, the second search was over 0.05 eV lower at 5 (at worst by 0.08 eV, for Mg–La at 2.2 Å, or 4% of its energy of 2.11 eV), and the first at 4 (at worst by 0.12 eV, for Br–Zr at 2 Å, or 7.1% of its energy of -1.67 eV). At 24 test geometries of 12 pairs, a much finer grid, exact integrals on the same density, and dropping fewer nearly dependent functions each moved r²SCAN's repulsion by at most 0.004 eV, and at most 0.7%.", "lab_check": "This sort of pair hasn't been checked against measurements, which we have only for pairs of noble gases. Pairs of noble gases missed our check against 26 curves of 14 pairs, which were fitted to the scattering of fast beams between 1954 and 1974, and mostly come from one review (Leonas, Sov. Phys. Usp. 15, 266 (1973)). At the middles of those curves, from 0.4 to 78 eV, r²SCAN's closest approach is off by a mean 5.4% (the mark was 5%, the signed mean is +3.7% and the worst 13%), CCSD(T)'s by 5.4% and the ZBL formula's by 9.7%. In its changes between pairs, of a mean 0.61 Å, r²SCAN is off by 21% (the mark was a third), with the right sign in 219 of the 222 over 0.1 Å.", "doubts": ["CCSD(T) puts the free Zr atom's configuration that is lowest in r²SCAN 0.7 eV over another. So the two methods' curves end in unlike atoms, and r²SCAN's last few eV are less sure, as are the formulas' errors against them.", "Some of these results are doubtful; see the notes after them."], "free_atoms_in_r²SCAN": {"Zr": {"spin": 4, "highest_filled_level_eV": -3.19, "spin_in_other_methods": {"LDA": 2, "ωB97M-V": 2, "Hartree–Fock": 2, "MP2": 2, "CCSD(T)": 2}}, "Rh": {"spin": 3, "highest_filled_level_eV": -4.94, "spin_in_other_methods": {"LDA": 1, "MP2": 1}}}, "energies_eV": [{"distance_Å": 0.3, "r²SCAN": 10689.7, "LDA": 10662.6, "PBE0": 10682.8, "ωB97M-V": 10689.2, "Hartree–Fock": 10702.0, "ZBL": 10984.1, "Kr–C": 10467.2, "Molière": 11110.2}, {"distance_Å": 0.35, "r²SCAN": 7288.6, "LDA": 7265.4, "PBE0": 7283.2, "ωB97M-V": 7288.3, "Hartree–Fock": 7302.1, "ZBL": 7356.7, "Kr–C": 7003.2, "Molière": 7776.1}, {"distance_Å": 0.4, "r²SCAN": 5145.9, "LDA": 5127.6, "PBE0": 5142.4, "ωB97M-V": 5146.0, "Hartree–Fock": 5159.2, "ZBL": 5099.8, "Kr–C": 4838.1, "Molière": 5612.6}, {"distance_Å": 0.45, "r²SCAN": 3611.8, "LDA": 3596.7, "PBE0": 3608.9, "ωB97M-V": 3611.4, "Hartree–Fock": 3620.8, "MP2": 3614.1, "CCSD(T)": 3615.6, "ZBL": 3634.1, "Kr–C": 3429.8, "Molière": 4140.8}, {"distance_Å": 0.5, "r²SCAN": 2609.6, "LDA": 2597.4, "PBE0": 2607.2, "ωB97M-V": 2609.2, "Hartree–Fock": 2616.4, "MP2": 2610.3, "CCSD(T)": 2611.8, "ZBL": 2648.3, "Kr–C": 2484.2, "Molière": 3104.5}, {"distance_Å": 0.6, "r²SCAN": 1474.7, "LDA": 1465.8, "PBE0": 1473.3, "ωB97M-V": 1475.0, "Hartree–Fock": 1481.1, "MP2": 1475.7, "CCSD(T)": 1477.2, "ZBL": 1481.9, "Kr–C": 1372.2, "Molière": 1805.6}, {"distance_Å": 0.7, "r²SCAN": 879.5, "LDA": 872.3, "PBE0": 878.4, "ωB97M-V": 879.8, "Hartree–Fock": 885.3, "MP2": 880.4, "CCSD(T)": 881.9, "ZBL": 874.0, "Kr–C": 799.0, "Molière": 1083.7}, {"distance_Å": 0.8, "r²SCAN": 523.5, "LDA": 517.3, "PBE0": 522.3, "ωB97M-V": 523.4, "Hartree–Fock": 528.8, "MP2": 523.3, "CCSD(T)": 524.8, "ZBL": 535.9, "Kr–C": 483.7, "Molière": 664.7}, {"distance_Å": 0.9, "r²SCAN": 307.3, "LDA": 302.4, "PBE0": 306.5, "ωB97M-V": 307.3, "Hartree–Fock": 311.7, "MP2": 306.6, "CCSD(T)": 308.0, "ZBL": 338.8, "Kr–C": 301.3, "Molière": 414.4}, {"distance_Å": 1.0, "r²SCAN": 181.5, "LDA": 177.5, "PBE0": 180.8, "ωB97M-V": 181.5, "Hartree–Fock": 185.6, "MP2": 180.2, "CCSD(T)": 181.9, "ZBL": 219.7, "Kr–C": 191.7, "Molière": 261.6}, {"distance_Å": 1.1, "r²SCAN": 107.8, "LDA": 104.3, "PBE0": 107.3, "ωB97M-V": 107.8, "Hartree–Fock": 111.9, "MP2": 106.1, "CCSD(T)": 108.0, "ZBL": 145.7, "Kr–C": 124.0, "Molière": 166.8}, {"distance_Å": 1.2, "r²SCAN": 63.61, "LDA": 60.36, "PBE0": 63.27, "ωB97M-V": 63.71, "Hartree–Fock": 67.88, "MP2": 61.57, "CCSD(T)": 63.63, "ZBL": 98.48, "Kr–C": 81.18, "Molière": 107.2}, {"distance_Å": 1.3, "r²SCAN": 36.49, "LDA": 33.26, "PBE0": 36.19, "ωB97M-V": 36.54, "Hartree–Fock": 40.76, "MP2": 34.12, "CCSD(T)": 36.32, "ZBL": 67.77, "Kr–C": 53.67, "Molière": 69.44}, {"distance_Å": 1.4, "r²SCAN": 19.59, "LDA": 16.43, "PBE0": 19.4, "ωB97M-V": 19.73, "Hartree–Fock": 24.29, "MP2": 16.98, "CCSD(T)": 19.32, "ZBL": 47.4, "Kr–C": 35.75, "Molière": 45.23}, {"distance_Å": 1.5, "r²SCAN": 9.119, "LDA": 6.042, "PBE0": 9.075, "ωB97M-V": 9.39, "Hartree–Fock": 14.23, "MP2": 6.43, "CCSD(T)": 8.828, "ZBL": 33.65, "Kr–C": 23.97, "Molière": 29.61}, {"distance_Å": 1.6, "r²SCAN": 2.736, "LDA": -0.254, "PBE0": 2.827, "ωB97M-V": 3.164, "Hartree–Fock": 7.961, "MP2": -0.044, "CCSD(T)": 2.451, "ZBL": 24.21, "Kr–C": 16.15, "Molière": 19.47}, {"distance_Å": 1.8, "r²SCAN": -3.188, "LDA": -6.016, "PBE0": -3.003, "ωB97M-V": -2.521, "Hartree–Fock": 2.349, "MP2": -6.111, "CCSD(T)": -3.431, "ZBL": 12.99, "Kr–C": 7.43, "Molière": 8.516}, {"distance_Å": 2.0, "r²SCAN": -4.816, "LDA": -7.403, "PBE0": -4.555, "ωB97M-V": -4.13, "Hartree–Fock": 0.911, "MP2": -6.982, "CCSD(T)": -4.926, "ZBL": 7.248, "Kr–C": 3.464, "Molière": 3.771}], "closest_approach": {"about": "The turning point of a head-on collision with that energy in the centre-of-mass frame, by interpolating each method's energies.", "values": [{"energy_eV": 1, "distance_Å": {"r²SCAN": 1.64, "LDA": 1.575, "PBE0": 1.643, "ωB97M-V": 1.653, "Hartree–Fock": 1.978, "MP2": 1.579, "CCSD(T)": 1.633, "ZBL": 2.755, "Kr–C": 2.331, "Molière": 2.331}, "formulas'_errors_in_%_of_r²SCAN's_distance": {"ZBL": 68.0, "Kr–C": 42.2, "Molière": 42.1}, "of_the_methods_but_Hartree–Fock": {"spread_in_%_of_r²SCAN's_distance": 4.8, "against_ZBL": "all stop the atoms closer together"}}, {"energy_eV": 3, "distance_Å": {"r²SCAN": 1.594, "LDA": 1.541, "PBE0": 1.596, "ωB97M-V": 1.604, "Hartree–Fock": 1.757, "MP2": 1.546, "CCSD(T)": 1.589, "ZBL": 2.324, "Kr–C": 2.038, "Molière": 2.057}, "formulas'_errors_in_%_of_r²SCAN's_distance": {"ZBL": 45.7, "Kr–C": 27.8, "Molière": 29.0}, "of_the_methods_but_Hartree–Fock": {"spread_in_%_of_r²SCAN's_distance": 3.9, "against_ZBL": "all stop the atoms closer together"}}, {"energy_eV": 10, "distance_Å": {"r²SCAN": 1.489, "LDA": 1.456, "PBE0": 1.489, "ωB97M-V": 1.492, "Hartree–Fock": 1.562, "MP2": 1.46, "CCSD(T)": 1.486, "ZBL": 1.888, "Kr–C": 1.723, "Molière": 1.761}, "formulas'_errors_in_%_of_r²SCAN's_distance": {"ZBL": 26.8, "Kr–C": 15.7, "Molière": 18.2}, "of_the_methods_but_Hartree–Fock": {"spread_in_%_of_r²SCAN's_distance": 2.5, "against_ZBL": "all stop the atoms closer together"}}, {"energy_eV": 30, "distance_Å": {"r²SCAN": 1.333, "LDA": 1.316, "PBE0": 1.332, "ωB97M-V": 1.333, "Hartree–Fock": 1.359, "MP2": 1.32, "CCSD(T)": 1.332, "ZBL": 1.534, "Kr–C": 1.444, "Molière": 1.497}, "formulas'_errors_in_%_of_r²SCAN's_distance": {"ZBL": 15.1, "Kr–C": 8.3, "Molière": 12.3}, "of_the_methods_but_Hartree–Fock": {"spread_in_%_of_r²SCAN's_distance": 1.3, "against_ZBL": "all stop the atoms closer together"}}, {"energy_eV": 100, "distance_Å": {"r²SCAN": 1.114, "LDA": 1.108, "PBE0": 1.114, "ωB97M-V": 1.115, "Hartree–Fock": 1.123, "MP2": 1.111, "CCSD(T)": 1.115, "ZBL": 1.196, "Kr–C": 1.15, "Molière": 1.216}, "formulas'_errors_in_%_of_r²SCAN's_distance": {"ZBL": 7.3, "Kr–C": 3.2, "Molière": 9.1}, "of_the_methods_but_Hartree–Fock": {"spread_in_%_of_r²SCAN's_distance": 0.6, "against_ZBL": "all stop the atoms closer together"}}, {"energy_eV": 300, "distance_Å": {"r²SCAN": 0.905, "LDA": 0.902, "PBE0": 0.904, "ωB97M-V": 0.905, "Hartree–Fock": 0.907, "MP2": 0.904, "CCSD(T)": 0.905, "ZBL": 0.928, "Kr–C": 0.901, "Molière": 0.97}, "formulas'_errors_in_%_of_r²SCAN's_distance": {"ZBL": 2.5, "Kr–C": -0.4, "Molière": 7.2}, "of_the_methods_but_Hartree–Fock": {"spread_in_%_of_r²SCAN's_distance": 0.4, "against_ZBL": "all stop the atoms closer together"}}, {"energy_eV": 1000, "distance_Å": {"r²SCAN": 0.675, "LDA": 0.673, "PBE0": 0.675, "ωB97M-V": 0.675, "Hartree–Fock": 0.676, "MP2": 0.675, "CCSD(T)": 0.675, "ZBL": 0.674, "Kr–C": 0.658, "Molière": 0.716}, "formulas'_errors_in_%_of_r²SCAN's_distance": {"ZBL": -0.2, "Kr–C": -2.6, "Molière": 6.1}, "of_the_methods_but_Hartree–Fock": {"spread_in_%_of_r²SCAN's_distance": 0.3, "against_ZBL": "they disagree on the sign"}}, {"energy_eV": 3000, "distance_Å": {"r²SCAN": 0.478, "LDA": 0.4773, "PBE0": 0.4779, "ωB97M-V": 0.478, "Hartree–Fock": 0.4784, "MP2": 0.478, "CCSD(T)": 0.4781, "ZBL": 0.4799, "Kr–C": 0.4704, "Molière": 0.506}, "formulas'_errors_in_%_of_r²SCAN's_distance": {"ZBL": 0.4, "Kr–C": -1.6, "Molière": 5.9}, "of_the_methods_but_Hartree–Fock": {"spread_in_%_of_r²SCAN's_distance": 0.2, "against_ZBL": "all stop the atoms closer together"}}]}, "momentum_transfer_cross_section": {"about": "The classical scattering integral of 1 − cos θ over the impact area, at that energy in the centre-of-mass frame, by our own quadrature. A calculated curve counts only where it's positive, so the pair's attraction is left out. The nuclear stopping is the energy that the moving atom loses to one at rest, integrated over the impact area, and so is that area times half its loss in a head-on collision. It's for the elements' mean masses, and leaves out electronic stopping.", "values": [{"energy_eV": 100, "area_Å²": {"r²SCAN": 4.42, "LDA": 4.36, "PBE0": 4.41, "ωB97M-V": 4.42, "MP2": 4.39, "CCSD(T)": 4.42, "ZBL": 5.21, "Kr–C": 4.78, "Molière": 5.26}, "formulas'_errors_in_%_of_r²SCAN's_area": {"ZBL": 18.0, "Kr–C": 8.1, "Molière": 19.1}, "nuclear_stopping": {"Zr on Rh": {"energy_in_the_laboratory_eV": 189, "eV_Å²": {"r²SCAN": 415.0, "ZBL": 490.0}}, "Rh on Zr": {"energy_in_the_laboratory_eV": 213, "eV_Å²": {"r²SCAN": 468.0, "ZBL": 553.0}}}}, {"energy_eV": 300, "area_Å²": {"r²SCAN": 2.98, "LDA": 2.96, "PBE0": 2.98, "ωB97M-V": 2.98, "MP2": 2.98, "CCSD(T)": 2.99, "ZBL": 3.21, "Kr–C": 3.02, "Molière": 3.45}, "formulas'_errors_in_%_of_r²SCAN's_area": {"ZBL": 7.5, "Kr–C": 1.1, "Molière": 15.6}, "nuclear_stopping": {"Zr on Rh": {"energy_in_the_laboratory_eV": 566, "eV_Å²": {"r²SCAN": 841.0, "ZBL": 904.0}}, "Rh on Zr": {"energy_in_the_laboratory_eV": 638, "eV_Å²": {"r²SCAN": 949.0, "ZBL": 1020.0}}}}, {"energy_eV": 1000, "area_Å²": {"r²SCAN": 1.75, "LDA": 1.75, "PBE0": 1.75, "ωB97M-V": 1.75, "MP2": 1.76, "CCSD(T)": 1.76, "ZBL": 1.75, "Kr–C": 1.67, "Molière": 1.97}, "formulas'_errors_in_%_of_r²SCAN's_area": {"ZBL": 0.0, "Kr–C": -4.9, "Molière": 12.4}, "nuclear_stopping": {"Zr on Rh": {"energy_in_the_laboratory_eV": 1886, "eV_Å²": {"r²SCAN": 1650.0, "ZBL": 1650.0}}, "Rh on Zr": {"energy_in_the_laboratory_eV": 2128, "eV_Å²": {"r²SCAN": 1860.0, "ZBL": 1860.0}}}}, {"energy_eV": 3000, "area_Å²": {"r²SCAN": 0.928, "LDA": 0.926, "PBE0": 0.928, "ωB97M-V": 0.928, "MP2": 0.929, "CCSD(T)": 0.929, "ZBL": 0.927, "Kr–C": 0.888, "Molière": 1.05}, "formulas'_errors_in_%_of_r²SCAN's_area": {"ZBL": -0.2, "Kr–C": -4.3, "Molière": 12.8}, "nuclear_stopping": {"Zr on Rh": {"energy_in_the_laboratory_eV": 5659, "eV_Å²": {"r²SCAN": 2620.0, "ZBL": 2610.0}}, "Rh on Zr": {"energy_in_the_laboratory_eV": 6384, "eV_Å²": {"r²SCAN": 2950.0, "ZBL": 2950.0}}}}]}, "electronic_states": {"about": "In r²SCAN. The screening is the energy as a share of the bare nuclei's repulsion. The spin is the excess of electrons with one spin over those with the other, or 2S. Where S² is well over S(S + 1), the determinant mixes several spin states, and its spin needn't be the true ground state's. Other methods' spins are given where their lowest configuration's differs. A dipole is positive if the second atom's end is. The next configuration's energy is over the lowest's, and is given only where one that was run lies within 1 eV. It has to differ in its numbers of σ, π, δ or φ electrons, or of doubly filled orbitals.", "values": [{"distance_Å": 0.3, "screening": 0.124, "electrons": "31 σ, 38 π, 12 δ, 4 φ", "spin": 3, "S²": 3.75, "highest_filled_level_eV": -4.17, "dipole_D": 0.59, "next_configuration_eV": 0.58, "starts_tried": 17}, {"distance_Å": 0.35, "screening": 0.0984, "electrons": "32 σ, 37 π, 12 δ, 4 φ", "spin": 1, "S²": 0.78, "highest_filled_level_eV": -3.15, "dipole_D": 3.15, "spin_in_other_methods": {"Hartree–Fock": 3}, "next_configuration_eV": 0.17, "starts_tried": 18}, {"distance_Å": 0.4, "screening": 0.0794, "electrons": "34 σ, 36 π, 12 δ, 3 φ", "spin": 1, "S²": 1.38, "highest_filled_level_eV": -3.01, "dipole_D": 0.78, "next_configuration_eV": 0.26, "starts_tried": 32}, {"distance_Å": 0.45, "screening": 0.0627, "electrons": "35 σ, 36 π, 12 δ, 2 φ", "spin": 3, "S²": 3.77, "highest_filled_level_eV": -3.11, "dipole_D": 0.42, "spin_in_other_methods": {"ωB97M-V": 1, "Hartree–Fock": 1, "MP2": 1, "CCSD(T)": 1}, "next_configuration_eV": 0.25, "starts_tried": 28}, {"distance_Å": 0.5, "screening": 0.0503, "electrons": "35 σ, 38 π, 12 δ", "spin": 3, "S²": 3.76, "highest_filled_level_eV": -3.79, "dipole_D": -2.58, "spin_in_other_methods": {"LDA": 1, "ωB97M-V": 1, "MP2": 1, "CCSD(T)": 1}, "next_configuration_eV": 0.24, "starts_tried": 25}, {"distance_Å": 0.6, "screening": 0.0341, "electrons": "35 σ, 38 π, 12 δ", "spin": 3, "S²": 3.76, "highest_filled_level_eV": -3.51, "dipole_D": -3.98, "next_configuration_eV": 0.74, "starts_tried": 22}, {"distance_Å": 0.7, "screening": 0.0238, "electrons": "35 σ, 38 π, 12 δ", "spin": 3, "S²": 3.76, "highest_filled_level_eV": -3.34, "dipole_D": -4.38, "next_configuration_eV": 0.54, "starts_tried": 20}, {"distance_Å": 0.8, "screening": 0.0162, "electrons": "36 σ, 37 π, 12 δ", "spin": 1, "S²": 0.77, "highest_filled_level_eV": -3.23, "dipole_D": -3.21, "next_configuration_eV": 0.36, "starts_tried": 18}, {"distance_Å": 0.9, "screening": 0.0107, "electrons": "36 σ, 37 π, 12 δ", "spin": 1, "S²": 0.77, "highest_filled_level_eV": -3.04, "dipole_D": -3.42, "next_configuration_eV": 0.37, "starts_tried": 18}, {"distance_Å": 1.0, "screening": 0.007, "electrons": "36 σ, 37 π, 12 δ", "spin": 1, "S²": 0.77, "highest_filled_level_eV": -3.05, "dipole_D": -3.67, "next_configuration_eV": 0.32, "starts_tried": 18}, {"distance_Å": 1.1, "screening": 0.00457, "electrons": "36 σ, 37 π, 12 δ", "spin": 1, "S²": 0.77, "highest_filled_level_eV": -3.08, "dipole_D": -3.72, "next_configuration_eV": 0.24, "starts_tried": 18}, {"distance_Å": 1.2, "screening": 0.00294, "electrons": "36 σ, 37 π, 12 δ", "spin": 1, "S²": 0.79, "highest_filled_level_eV": -3.09, "dipole_D": -3.43, "spin_in_other_methods": {"Hartree–Fock": 3}, "next_configuration_eV": 0.12, "starts_tried": 35}, {"distance_Å": 1.3, "screening": 0.00183, "electrons": "37 σ, 36 π, 12 δ", "spin": 1, "S²": 0.76, "highest_filled_level_eV": -3.27, "dipole_D": -1.35, "next_configuration_eV": 0.03, "starts_tried": 35}, {"distance_Å": 1.4, "screening": 0.00106, "electrons": "37 σ, 36 π, 12 δ", "spin": 1, "S²": 0.76, "highest_filled_level_eV": -3.28, "dipole_D": -1.44, "next_configuration_eV": 0.2, "starts_tried": 34}, {"distance_Å": 1.5, "screening": 0.000528, "electrons": "37 σ, 36 π, 12 δ", "spin": 1, "S²": 0.77, "highest_filled_level_eV": -3.23, "dipole_D": -1.59, "next_configuration_eV": 0.23, "starts_tried": 32}, {"distance_Å": 1.6, "screening": 0.000169, "electrons": "37 σ, 36 π, 12 δ", "spin": 1, "S²": 0.78, "highest_filled_level_eV": -3.19, "dipole_D": -1.69, "next_configuration_eV": 0.12, "starts_tried": 37}, {"distance_Å": 1.8, "screening": -0.000221, "electrons": "36 σ, 36 π, 13 δ", "spin": 1, "S²": 0.9, "highest_filled_level_eV": -2.74, "dipole_D": -1.84, "next_configuration_eV": 0.19, "starts_tried": 40}, {"distance_Å": 2.0, "screening": -0.000372, "electrons": "36 σ, 36 π, 13 δ", "spin": 1, "S²": 0.87, "highest_filled_level_eV": -3.03, "dipole_D": -1.9, "next_configuration_eV": 0.38, "starts_tried": 32}]}, "convergence_with_the_basis": [{"distance_Å": 0.5, "r²SCAN_eV": {"double_zeta": 2626.9, "triple_zeta": 2609.6, "quadruple_zeta": 2604.5}, "triple_over_quadruple_in_%": 0.2}, {"distance_Å": 0.9, "r²SCAN_eV": {"double_zeta": 309.4, "triple_zeta": 307.3, "quadruple_zeta": 306.1}, "triple_over_quadruple_in_%": 0.4}, {"distance_Å": 1.3, "r²SCAN_eV": {"double_zeta": 37.04, "triple_zeta": 36.49, "quadruple_zeta": 36.24}, "triple_over_quadruple_in_%": 0.7}, {"distance_Å": 1.6, "r²SCAN_eV": {"double_zeta": 2.877, "triple_zeta": 2.736, "quadruple_zeta": 2.662}, "triple_over_quadruple_in_%": 2.8}], "against_VASP": {"about": "How close VASP's PAW files can come. These are other runs than those above: r²SCAN without spin and with Fermi smearing of 0.3 eV, for the pair and its atoms, so that both codes treat spin and occupations alike. The values are free energies. VASP had its PBE-made files, a cubic box of 11 Å and the stated cutoff. Its error is against PySCF with all electrons, and includes those of its frozen cores, its overlapping spheres, its cutoff and its box, and that of PySCF's basis. The box's reached 3.5% in tests with Cs, at 3 eV. VASP's error is given as a percentage only where the all-electron repulsion is over 3 eV. A null is a run that didn't converge or finish, as VASP's may not where its spheres overlap far.", "values": [{"distance_Å": 1.0, "all_electrons_eV": 180.2, "VASP_eV": {"Zr_sv and Rh at 400 eV": 84.71, "Zr_sv and Rh_pv at 400 eV": 152.6, "Zr_sv_GW and Rh_sv_GW at 900 eV": 189.7}, "error_in_%": {"Zr_sv and Rh at 400 eV": -53.0, "Zr_sv and Rh_pv at 400 eV": -15.3, "Zr_sv_GW and Rh_sv_GW at 900 eV": 5.3}}, {"distance_Å": 1.1, "all_electrons_eV": 106.5, "VASP_eV": {"Zr_sv and Rh at 400 eV": 51.98, "Zr_sv and Rh_pv at 400 eV": 99.08, "Zr_sv_GW and Rh_sv_GW at 900 eV": 111.9}, "error_in_%": {"Zr_sv and Rh at 400 eV": -51.2, "Zr_sv and Rh_pv at 400 eV": -6.9, "Zr_sv_GW and Rh_sv_GW at 900 eV": 5.1}}, {"distance_Å": 1.2, "all_electrons_eV": 62.24, "VASP_eV": {"Zr_sv and Rh at 400 eV": 36.64, "Zr_sv and Rh_pv at 400 eV": 62.93, "Zr_sv_GW and Rh_sv_GW at 900 eV": 64.77}, "error_in_%": {"Zr_sv and Rh at 400 eV": -41.1, "Zr_sv and Rh_pv at 400 eV": 1.1, "Zr_sv_GW and Rh_sv_GW at 900 eV": 4.1}}, {"distance_Å": 1.3, "all_electrons_eV": 35.07, "VASP_eV": {"Zr_sv and Rh at 400 eV": 26.27, "Zr_sv and Rh_pv at 400 eV": 37.36, "Zr_sv_GW and Rh_sv_GW at 900 eV": 36.16}, "error_in_%": {"Zr_sv and Rh at 400 eV": -25.1, "Zr_sv and Rh_pv at 400 eV": 6.5, "Zr_sv_GW and Rh_sv_GW at 900 eV": 3.1}}, {"distance_Å": 1.4, "all_electrons_eV": 18.2, "VASP_eV": {"Zr_sv and Rh at 400 eV": 15.94, "Zr_sv and Rh_pv at 400 eV": 20.16, "Zr_sv_GW and Rh_sv_GW at 900 eV": 18.59}, "error_in_%": {"Zr_sv and Rh at 400 eV": -12.5, "Zr_sv and Rh_pv at 400 eV": 10.7, "Zr_sv_GW and Rh_sv_GW at 900 eV": 2.1}}, {"distance_Å": 1.5, "all_electrons_eV": 7.764, "VASP_eV": {"Zr_sv and Rh at 400 eV": 7.548, "Zr_sv and Rh_pv at 400 eV": 9.199, "Zr_sv_GW and Rh_sv_GW at 900 eV": 7.845}, "error_in_%": {"Zr_sv and Rh at 400 eV": -2.8, "Zr_sv and Rh_pv at 400 eV": 18.5, "Zr_sv_GW and Rh_sv_GW at 900 eV": 1.0}}, {"distance_Å": 1.6, "all_electrons_eV": 1.409, "VASP_eV": {"Zr_sv and Rh at 400 eV": 1.766, "Zr_sv and Rh_pv at 400 eV": 2.445, "Zr_sv_GW and Rh_sv_GW at 900 eV": 1.387}}, {"distance_Å": 1.8, "all_electrons_eV": -4.456, "VASP_eV": {"Zr_sv and Rh at 400 eV": -4.106, "Zr_sv and Rh_pv at 400 eV": -3.975, "Zr_sv_GW and Rh_sv_GW at 900 eV": -4.489}}, {"distance_Å": 2.0, "all_electrons_eV": -5.967, "VASP_eV": {"Zr_sv and Rh at 400 eV": -5.844, "Zr_sv and Rh_pv at 400 eV": -5.811, "Zr_sv_GW and Rh_sv_GW at 900 eV": -5.98}}, {"distance_Å": 2.2, "all_electrons_eV": -5.789, "VASP_eV": {"Zr_sv and Rh at 400 eV": -5.779, "Zr_sv and Rh_pv at 400 eV": -5.752, "Zr_sv_GW and Rh_sv_GW at 900 eV": -5.79}}]}, "notes_on_the_results": {"doubts": ["At 2 Å a coupled-cluster amplitude is over 0.25, so one determinant describes the pair poorly, and MP2 and CCSD(T) are less sure there.", "At 1.4, 1.5, 1.6, 1.8, 2 Å MP2 is over 1.5 eV and over 10% from CCSD(T), so its second order isn't enough there."]}, "run_times": ["a free atom's levels in PySCF, in r²SCAN and then Hartree–Fock, to choose its frozen core, 2 runs (1 atoms): 7 to 23 s each on 16 vCPUs (AMD EPYC).", "all-electron runs of a free atom in PySCF: a search of its configurations in r²SCAN, and then LDA, PBE0, ωB97M-V, Hartree–Fock, MP2 and CCSD(T), 2 runs (1 atoms): 159 to 171 s each on 16 vCPUs (Intel Xeon).", "all-electron runs of the pair at each distance in PySCF: a search of its configurations in r²SCAN, and then LDA, PBE0, ωB97M-V, Hartree–Fock, MP2 and CCSD(T) (2 atoms): 14,127 s on 32 vCPUs (Intel Xeon).", "a search of the pair's configurations, in all-electron Hartree–Fock in PySCF (2 atoms): 2,464 s on 16 vCPUs (AMD EPYC).", "all-electron runs of a free atom in PySCF, from each high-spin filling of its s and d orbitals: r²SCAN, LDA, PBE0, ωB97M-V, Hartree–Fock, MP2 and CCSD(T), 2 runs (1 atoms): 159 to 260 s each on 16 vCPUs (AMD EPYC).", "all-electron r²SCAN single points without spin in PySCF, of the pair and its atoms (2 atoms): 215 s on 16 vCPUs (AMD EPYC)."]}